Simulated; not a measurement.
{"formula": "Ga3Bi2", "space_group": "R-3c", "property": "optical response and colour of a metal", "method": {"name": "r²SCAN+rVV10", "program": "dft", "known_error": "In our tests on 21 metals, its reflectance near 633 nm missed the measured one by 4 percentage points in the median, but by 19 to 28 in copper, TiN and AuAl₂, and in an earlier test by 38 in VN."}, "notes": ["The spectrum is that of independent particles, without local fields or spin–orbit coupling. The free electrons' damping isn't calculated, but taken as 0.1 eV. The transitions between bands are smeared by 0.1 eV, and their lifetimes, which would smooth peaks and dips, are left out.", "A reflectance is a flat surface's at normal incidence, and the colour is that of its mirror reflection in daylight. They and ε are means over polarisations. The film is free-standing and has that mean ε, and the sunlight is AM1.5G. The sphere is far smaller than the wavelength, and a value for a range is a mean over photon energy. The dip is the lowest clear local minimum from 390 to 750 nm, and its place is only rough.", "The lowest plasmon is taken as the first energy at which ε₁ rises through zero with an ε₂ under 2, or under 5 if that zero is sharp. The strongest peak of energy loss can lie far higher. Over 8 eV ε₁ often grazes zero, so the plasmon can be many eV wide, and another zero could have counted. Its energy hasn't been tested against measurement."], "structure": {"cell": {"a": 7.306, "c": 17.172}, "sites": [["Ga", "18e", 0.2252, 0, 0.25], ["Bi", "12c", 0, 0, 0.1006]], "relaxed_in": "r²SCAN+rVV10", "starting_structure": "a calculated one from the Alexandria database"}, "values": {"unscreened_plasma_energy_of_free_electrons_eV": 5.01, "least_unscreened_plasma_energy_over_polarisations_eV": 4.61, "polarisation_of_plasmon_and_onset": "along c", "lowest_plasmon_eV": 13.19, "interband_onset_eV": null, "reflectance_percent": {"450 nm": 66, "550 nm": 68, "633 nm": 66, "650 nm": 66}, "permittivity_at_633_nm": {"ε1": -5.6, "ε2": 35}, "dip_in_reflectance": {"wavelength_nm": 690, "reflectance_percent": 65}, "interband_ε2": {"0.5 eV": 98, "0.75 eV": 66, "1 eV": 54, "1.25 eV": 37, "1.5 eV": 33, "2 eV": 35, "3 eV": 17, "5 eV": 4.3}, "plasmonic_quality_−ε1/ε2_at_633_nm": 0.16, "colour_CIELAB": {"L*": 86, "a*": -1, "b*": 1, "C*": 2}, "sunlight_absorbed_by_an_opaque_piece_percent": 30, "daylight_through_a_10_nm_film_percent": 13, "width_of_hyperbolic_range_eV": 0.0, "absorption_of_a_small_sphere_in_water_um2_per_um3": {"400 to 700 nm": 10, "700 to 1350 nm": 3.4}, "mean_interband_ε2_from_800_to_2500_nm": 54}, "ground_state": {"method": "r²SCAN+rVV10", "program": "dft", "energy_above_hull_meV_per_atom": 178, "magnetic_order": "none"}, "notes_on_the_results": {"notes": ["The free electrons' plasma energy is 5.01 eV (4.6 across c and 5.7 along c). The plasmon is given for light polarised along c, where the crystal conducts best. With the transitions between bands, the lowest plasmon lies at 13.19 eV, where that polarisation's ε₁ rises through zero and ε₂, with the free electrons' part, is 0.33.", "For light polarised along c, the ε₂ of the transitions between bands is already over 1 at 0.3 eV, the lowest energy that is looked at, so no onset is given. A clear window, in which it stays under 1 just above the plasmon, is looked for only where the plasmon lies under 5 eV.", "At 633 nm, depending on the polarisation, it reflects 65% across c and 69% along c, a contrast of 4 points.", "The absorption of a small sphere of it in water has no strong, clear peak between 0.5 and 5 eV, but rises to 66 μm² per μm³ by 5 eV. The sphere's plasmon needs ε₁ near −3.5 and a small ε₂.", "From 1.71 eV to 1.93 eV, ε₁ is negative for one polarisation and positive for another. But to count as hyperbolic it has to be larger in size than ε₂ in both, and no such range is 0.05 eV wide. Within that stretch it comes nearest at 1.84 eV, where ε is 2.5 + 36i across c and −15 + 22i along c."]}, "run_times": {"this_property": ["r²SCAN+rVV10 single point with independent-particle optics (10 atoms, 6×6×6 k-mesh, 143 bands, k·p interpolation between the k-points): 3.0 min on 4 vCPUs (Intel Xeon)."]}}